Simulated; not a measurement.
{"step": "RhH(PF3)2* → RhH(PF3)* + PF3*", "face": "MnP-type RhSi(011)", "about": "Part of a network of reactions for the thermal atomic layer deposition of RhSi on itself. The slab was cut from the crystal at rev-vdW-DF2's lattice (a = 5.570, b = 3.107, c = 6.393 Å), and is 7.0 Å thick, with its lowest 50% of atoms held and Si outermost. In rev-vdW-DF2 it had the lowest surface energy of 38 endings of 9 low-index faces that aren't polar, each in its smallest cell, at chemical potentials midway between those of the film's equilibria with its two neighbouring solids. In rev-vdW-DF2's tests of this slab with Cl, CO and an adatom, a finer k-mesh than the energies' moved an energy of adsorption by up to 0.02 eV (1.2%), and more held layers by 0.05 eV (3.8%), where the percentages are of those energies' mean size. The film is taken to be this form of the crystal, though it may grow in another, or be amorphous.", "method": "Plane-wave PAW DFT in our DFT code. rev-vdW-DF2 made the structures and vibrations, from starts that learned potentials proposed, and r²SCAN+rVV10, optB88-vdW and RPBE are single points on those structures. optB88-vdW is close kin to rev-vdW-DF2, so their agreement shows little, and RPBE has no dispersion, so it binds large fragments too weakly. A star marks what is adsorbed. Each fragment is alone in its cell on a clean face, where a film that grows is crowded and rough. Energies are electronic, with no zero-point energy unless they say so. The slab is Rh48Si48, with its lowest 48 atoms held, in a cell of 1.58 nm² by 25 Å, with a dipole correction. Its k-mesh is 2×2 shifted for structures and 2×2 shifted for energies, which are extrapolated from a Gaussian smearing of 0.2 eV. Each energy had a search for lower electronic states. rev-vdW-DF2's also tested for a magnet, and the other methods have spin only where it found one. Wavenumbers are with the slab held still, so by the reduced mass the stretch of a bond to one of its atoms is too low, by up to about half where that atom is much the lighter. Reactants and products are each at their lowest found, and apart, from runs that aren't among those timed here. Atoms count as bonded within 1.22 times the sum of their covalent radii plus 0.1 Å, and hollows of different stacking aren't told apart.", "search": "The learned potential PET-MAD began 18 scans and 40 guesses with the bonds half made, and refined the lowest, which it also tried at 24 other places. Another learned potential climbed from 32 copies of the lowest tops. DFT tried 2 of the lowest paths, and a lower one may exist. Moves between sites and conformers are taken to be faster than the step. One calculator jumped between all these structures, which is the likely cause of any warning on its trajectory's energy.", "known_errors": ["Against 15 barriers of small molecules on Ru, Rh, Ir and NiAl, derived from measurements (three are those of functionals that match molecular beams, one of them RPBE), the mean absolute error was 0.41 eV (46% of the mean size) in rev-vdW-DF2, 0.50 (55%) in r²SCAN+rVV10, 0.35 (39%) in optB88-vdW and 0.16 (18%) in RPBE. On average rev-vdW-DF2 put the 7 from the gas 0.56 eV (77%) too low, the 5 splittings on the surface 0.29 eV (31%) too low and the 3 recombinations 0.28 eV (22%) too high. In rev-vdW-DF2, 29 differences between them of over 0.2 eV (0.87 on average) were 58% off, and 86% had the right sign. So rev-vdW-DF2 missed our pass mark (0.2 eV and 25%, with differences under 50% off and 85% right in sign). RPBE met it. Trends between faces are barely tested. No measured case had a halogen, a precursor or a large ligand, or was on Mo or a silicide.", "In all 26 whole reactions that were checked against tabulated enthalpies (of metal halides, carbonyls and RuO₄), all four methods put the way from the gaseous precursor to the film too far uphill, by a mean 1.6 to 1.9 eV a molecule (47% to 57% of the mean size). Their spread doesn't show this error, and how it's shared among the steps is unknown.", "A random 162 steps were searched again on PET-MAD alone, about three times as hard and from another seed. In rev-vdW-DF2 its top was over 0.1 eV lower (about 14% of a typical barrier) in 24, and that much higher in 11. Only 10 of the lower ones were converged saddles that lead to the products, and those were at most 0.5 eV lower.", "As a test of the program alone, VASP made r²SCAN+rVV10 single points on the same structures for 1099 steps of smaller fragments without spin. Its barriers differed from our DFT code's by a mean 0.004 eV (0.6% of their mean size), and by at most 0.03."], "outcome": "The top is a saddle that was converged on DFT's forces, with a negative curvature along its mode. DFT relaxations from its two sides gave the structures before and after it. Those could stop at 0.05 eV/Å, so either may be a shelf and no true minimum.", "top_above_the_reactants_eV": {"r²SCAN+rVV10": 1.49, "optB88-vdW": 1.25, "RPBE": 1.36}, "reaction_energy_eV": {"rev-vdW-DF2": 0.26, "r²SCAN+rVV10": 0.39, "optB88-vdW": 0.28, "RPBE": 0.48, "range": "0.22 eV, 62% of their mean size (0.13 eV without RPBE)", "signs": "agree"}, "rates": {"about": "By transition-state theory, at kT/h over the highest in free energy of the top and the two sides, with no tunnelling, diffusion or count of equivalent paths. Where two fragments meet, a constant is per site, and is to be multiplied by both coverages. The adsorbate's atoms vibrate harmonically on a rigid slab, with imaginary modes and those under 50 cm⁻¹ raised to that, which understates the entropy of what is loosely bound.", "°C": [200, 300, 400], "forward": {"rev-vdW-DF2_zero_point_change_to_the_top_eV": -0.05, "rev-vdW-DF2_prefactor_over_the_top_at_300_°C_per_s": "5.3e+12", "log10_rate_constant_per_s": {"rev-vdW-DF2": [-0.8, 1.6, 3.3], "r²SCAN+rVV10": [-2.7, 0.1, 2.0], "optB88-vdW": [-0.1, 2.2, 3.8], "RPBE": [-1.3, 1.2, 3.0], "range": [2.6, 2.1, 1.8], "range_without_RPBE": [2.6, 2.1, 1.8]}}, "backward": {"rev-vdW-DF2_zero_point_change_to_the_top_eV": -0.04, "rev-vdW-DF2_prefactor_over_the_top_at_300_°C_per_s": "4.0e+12", "log10_rate_constant_per_s": {"rev-vdW-DF2": [1.8, 3.7, 5.0], "r²SCAN+rVV10": [1.2, 3.2, 4.6], "optB88-vdW": [2.6, 4.4, 5.6], "RPBE": [3.6, 5.2, 6.3], "range": [2.4, 2.0, 1.7], "range_without_RPBE": [1.4, 1.2, 1.0]}}}, "in_rev-vdW-DF2": {"apart": {"RhH(PF3)2*": "Rh to 2 Rh and 2 Si; H to 1 Si", "RhH(PF3)*": "Rh to 4 Rh and 2 Si", "PF3*": "P to 1 Rh"}, "along_the_path": {"before": {"eV_against_the_top_on_the_structures_mesh": -1.29, "parting_Rh1–P3_Å": 2.2, "bonded": "Rh to 2 Rh and 2 Si; H to 1 Si"}, "top": {"eV_against_the_top_on_the_structures_mesh": 0.0, "parting_Rh1–P3_Å": 2.48, "bonded": "Rh to 2 Rh and 2 Si; P to 1 Rh; H to 1 Si"}, "after": {"eV_against_the_top_on_the_structures_mesh": -0.67, "parting_Rh1–P3_Å": 3.76, "bonded": "Rh to 2 Rh and 2 Si; P to 1 Rh; H to 1 Si"}}, "at_the_top": {"bonds_to_the_slab_Å": {"Rh1–Si(s)": [2.23, 2.62], "Rh1–Rh(s)": [2.7, 3.04], "P3–Rh(s)": [2.62], "H10–Si(s)": [1.62]}, "own_bonds_Å": {"Rh1–P3": 2.48, "F2–P3": 1.62, "P3–F4": 1.59, "P3–F5": 1.61, "Rh1–P7": 2.17, "F6–P7": 1.58, "P7–F8": 1.58, "P7–F9": 1.58, "Rh1–H10": 1.94}, "bader_charge_e": -0.97, "bader_charges_e": {"Rh1": -0.37, "F2": -0.8, "P3": 2.26, "F4": -0.8, "F5": -0.79, "F6": -0.79, "P7": 2.44, "F8": -0.79, "F9": -0.79}, "work_function_eV": {"clean": 4.84, "with_it": 5.37}, "d_band_centre_of_the_bonded_atoms_when_clean_eV": -2.07, "largest_move_of_a_slab_atom_Å": 0.28, "wavenumbers_cm-1": "96i 8 25 29 35 49 71 98 126 131 153 176 207 224 272 305 350 356 368 460 493 497 681 716 736 788 819 828 835 1458"}}, "run_times": ["a search for a fragment's poses with the learned potential PET-MAD (106 atoms): 798 s on 16 vCPUs (AMD EPYC).", "a search for a step's saddles with the learned potential PET-MAD (106 atoms): 1,756 s on 16 vCPUs (AMD EPYC).", "rev-vdW-DF2 search for a saddle and its ends in our DFT code, with the learned potential PET-MAD choosing the steps, 2 runs (106 atoms): 191 to 3,539 s each on 16 vCPUs (AMD EPYC, Intel Xeon).", "rev-vdW-DF2 relaxation of a slab in our DFT code (96 atoms): 34 s on 16 vCPUs (AMD EPYC).", "rev-vdW-DF2 single point on a slab in our DFT code, with a search for lower electronic states, 3 runs (96 to 106 atoms): 30 to 418 s each on 16 vCPUs (AMD EPYC, Intel Xeon).", "r²SCAN+rVV10 single point on a slab in our DFT code, with a search for lower electronic states, 2 runs (96 to 106 atoms): 136 to 138 s each on 16 vCPUs (AMD EPYC).", "optB88-vdW single point on a slab in our DFT code, with a search for lower electronic states, 2 runs (96 to 106 atoms): 26 to 60 s each on 16 vCPUs (AMD EPYC, Intel Xeon).", "RPBE single point on a slab in our DFT code, with a search for lower electronic states, 2 runs (96 to 106 atoms): 19 to 42 s each on 16 vCPUs (AMD EPYC, Intel Xeon).", "searches for saddles and their ends with a learned potential, and not DFT (106 atoms): 53 s on one shared H100.", "rev-vdW-DF2 force constants of an adsorbate by finite differences in our DFT code, 2 runs (106 atoms): 549 to 2,263 s each on 16 vCPUs (AMD EPYC, Intel Xeon)."]}